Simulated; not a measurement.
{"material": "β-Al₀.₅In₀.₂₅Ga₁.₂₅O₃/β-Al₀.₅In₀.₅GaO₃ on β-Al₀.₅In₀.₂₅Ga₁.₂₅O₃(−201)", "family": "junctions of β-Ga₂O₃'s alloys", "design": {"substrate": "beta-Al0.5In0.25Ga1.25O3", "face": "-201", "first": "beta-Al0.5In0.25Ga1.25O3", "second": "beta-Al0.5In0.5GaO3"}, "junction": "β-Al₀.₅In₀.₂₅Ga₁.₂₅O₃/β-Al₀.₅In₀.₅GaO₃ on β-Al₀.₅In₀.₂₅Ga₁.₂₅O₃(−201)", "structure": "β-gallia", "substrate": "β-Al₀.₅In₀.₂₅Ga₁.₂₅O₃", "face": "(−201)", "method": {"program": "dft", "version": "0.2.0 for most permittivities and relaxations of superlattices", "settings": "PAW at 520 eV. Each layer is relaxed in r²SCAN as a strained bulk crystal. Its band edges are those of a dielectric-dependent hybrid, which is PBE0 with its share of exact exchange set once to the inverse of the layer's electronic permittivity in r²SCAN. r²SCAN adds the shifts from a finer k-mesh and from spin–orbit coupling. The potentials at the atoms of an r²SCAN superlattice line up the two layers, whose middles are held while the interfaces relax, and the barriers are the mean of its two interfaces'."}, "check_against_measurements": {"summary": "The barrier for electrons was compared with 10 measured junctions of β-(Al,Ga)₂O₃ on β-Ga₂O₃ (Bhuiyan et al., 2020, 2021 and 2023; Wakabayashi et al., 2018), each a valence offset from photoemission plus measured gaps, with up to 52% Al, which was rounded to eighths. Its mean error was 0.07 eV in a value and 0.12 eV in a change between two junctions, but nine of the ten come from one laboratory and are uncertain by 0.15 to 0.2 eV, and four are on (100), which isn't offered here since its calculated value depends by up to 0.2 eV on where the alloy's cell is cut. The barrier for holes, on which the type of alignment rests, failed its check, and the face's effect, alloys with In or more Al, other substrates and the gaps are unchecked.", "properties": {"barrier for electrons": {"bar": "met", "least_change_taken_as_resolved": "0.2 eV"}}, "failed": {"barrier for holes": "an error in a change of 0.133 eV, against a bar of 0.06 and 0.125 for predicting no change"}}, "warnings": "An alloy is one small ordered cell, the interfaces are undoped, and the atoms don't vibrate. Whether a layer could be grown, or would relax its strain, separate or take another structure, is untested.", "definitions": "The barrier for electrons is the second layer's conduction edge less the first's, and that for holes is the first's valence edge less the second's. Of the four methods, the last is the result, and the only one that the check against measurements speaks of. The substrate only sets the lattice in the plane. Strain is positive under tension, against a lattice that in an alloy is interpolated linearly between calculated ones.", "barriers_from_the_first_layer_into_the_second_eV": {"r²SCAN": {"electrons": -0.106, "holes": -0.193}, "HSE06": {"electrons": -0.123, "holes": -0.203}, "dielectric-dependent hybrid": {"electrons": -0.135, "holes": -0.22}, "that hybrid with spin–orbit coupling": {"electrons": -0.135, "holes": -0.219}}, "calculated_alignment": "straddling (type I)", "layers": [{"material": "β-Al₀.₅In₀.₂₅Ga₁.₂₅O₃", "is_an_ordered_model_of_an_alloy": true, "strains_along_the_cell_vectors_in_the_plane_percent": [0.0, 0.0], "principal_strains_in_the_plane_percent": [-0.0, -0.0], "strain_along_the_growth_percent": -0.01, "mean_bonds_A": {"In–O": 2.135, "Al–O": 1.958, "Ga–O": 1.999, "Ga–O in tetrahedra": 1.847}, "electronic_permittivity_r2scan": 3.6, "share_of_exact_exchange": 0.278, "orbitals_of_the_edges_r2scan": {"valence": {"O 2p": 0.983, "Ga 3d": 0.009}, "conduction": {"O 2s": 0.294, "O 2p": 0.064, "In 5s": 0.136, "Al 3s": 0.077, "Ga 4s": 0.416, "Ga 4p": 0.008}}, "gap_eV": {"r²SCAN": 3.014, "HSE06": 4.116, "dielectric-dependent hybrid": 5.126, "that hybrid with spin–orbit coupling": 5.127}, "structure_before_relaxing_A": {"symbols": ["O", "O", "O", "O", "O", "O", "O", "O", "O", "O", "O", "O", "In", "Al", "Ga", "Al", "Ga", "Ga", "Ga", "Ga"], "cell": [[14.857613, 0.0, 0.0], [0.0, 3.054, 0.0], [3.433897, 0.0, 4.691582]], "positions": [[3.315523, 0.0, 1.018073], [10.744329, 1.527, 1.018073], [13.161564, 0.0, 1.032148], [5.732758, 1.527, 1.032148], [8.279359, 0.0, 1.243269], [15.708165, 1.527, 1.243269], [10.012151, 0.0, 3.448313], [2.583345, 1.527, 3.448313], [5.129946, 0.0, 3.659434], [12.558752, 1.527, 3.659434], [14.975987, 0.0, 3.673509], [7.547181, 1.527, 3.673509], [5.072192, 0.0, 0.028149], [12.500998, 1.527, 0.028149], [13.219318, 0.0, 4.663433], [5.790512, 1.527, 4.663433], [14.842478, 0.0, 1.806259], [7.413672, 1.527, 1.806259], [3.449032, 0.0, 2.885323], [10.877838, 1.527, 2.885323]]}, "structure_after_relaxing_A": {"symbols": ["O", "O", "O", "O", "O", "O", "O", "O", "O", "O", "O", "O", "In", "Al", "Ga", "Al", "Ga", "Ga", "Ga", "Ga"], "cell": [[14.857613, 0.0, 0.0], [0.0, 3.054, 0.0], [3.473208, 0.0, 4.69106]], "positions": [[3.131126, 0.0, 1.047343], [10.874902, 1.527, 0.965869], [13.163587, 0.0, 0.965325], [5.800075, 1.527, 1.178207], [8.384653, -0.0, 1.258287], [15.668472, 1.527, 1.222326], [10.211701, -0.0, 3.380832], [2.540069, 1.527, 3.489309], [5.026058, 0.0, 3.766872], [12.68661, 1.527, 3.665057], [15.06786, 0.0, 3.666198], [7.377194, 1.527, 3.649636], [5.048023, -0.0, -0.006166], [12.525536, 1.527, -0.015092], [13.348763, -0.0, 4.671065], [5.682063, 1.527, 4.692045], [14.818054, 0.0, 1.795612], [7.495318, 1.527, 1.793555], [3.390771, -0.0, 2.908948], [11.067375, 1.527, 2.815367]]}}, {"material": "β-Al₀.₅In₀.₅GaO₃", "is_an_ordered_model_of_an_alloy": true, "strains_along_the_cell_vectors_in_the_plane_percent": [-1.73, -1.48], "principal_strains_in_the_plane_percent": [-1.73, -1.48], "strain_along_the_growth_percent": 1.61, "mean_bonds_A": {"In–O": 2.132, "Al–O": 1.961, "Ga–O in tetrahedra": 1.844}, "electronic_permittivity_r2scan": 3.63, "share_of_exact_exchange": 0.276, "orbitals_of_the_edges_r2scan": {"valence": {"O 2p": 0.985, "Ga 3d": 0.01}, "conduction": {"O 2s": 0.279, "O 2p": 0.091, "In 5s": 0.228, "In 5p": 0.014, "Al 3s": 0.073, "Ga 4s": 0.306, "Ga 4p": 0.008}}, "gap_eV": {"r²SCAN": 2.715, "HSE06": 3.791, "dielectric-dependent hybrid": 4.772, "that hybrid with spin–orbit coupling": 4.773}, "structure_before_relaxing_A": {"symbols": ["O", "O", "O", "O", "O", "O", "O", "O", "O", "O", "O", "O", "In", "Al", "In", "Al", "Ga", "Ga", "Ga", "Ga"], "cell": [[14.857613, 0.0, 0.0], [0.0, 3.054, 0.0], [3.504154, 0.0, 4.776807]], "positions": [[3.330768, 0.0, 1.036567], [10.759575, 1.527, 1.036567], [13.177021, 0.0, 1.050898], [5.748214, 1.527, 1.050898], [8.297977, 0.0, 1.265854], [15.726783, 1.527, 1.265854], [10.06379, 0.0, 3.510953], [2.634984, 1.527, 3.510953], [5.184746, 0.0, 3.72591], [12.613553, 1.527, 3.72591], [15.030998, 0.0, 3.74024], [7.602192, 1.527, 3.74024], [5.072613, 0.0, 0.028661], [12.50142, 1.527, 0.028661], [13.289153, 0.0, 4.748146], [5.860347, 1.527, 4.748146], [14.869527, 0.0, 1.839071], [7.440721, 1.527, 1.839071], [3.49224, 0.0, 2.937736], [10.921046, 1.527, 2.937736]]}, "structure_after_relaxing_A": {"symbols": ["O", "O", "O", "O", "O", "O", "O", "O", "O", "O", "O", "O", "In", "Al", "In", "Al", "Ga", "Ga", "Ga", "Ga"], "cell": [[14.857613, 0.0, 0.0], [0.0, 3.054, 0.0], [3.468495, 0.0, 4.806958]], "positions": [[3.134785, -0.0, 1.090906], [10.972542, 1.527, 1.008808], [13.265227, -0.0, 0.919491], [5.691958, 1.527, 1.254128], [8.201576, -0.0, 1.3707], [15.700953, 1.527, 1.261618], [10.124532, -0.0, 3.436258], [2.625155, 1.527, 3.545339], [5.060881, -0.0, 3.887467], [12.63415, 1.527, 3.55283], [15.191323, -0.0, 3.716051], [7.353566, 1.527, 3.79815], [5.02353, 0.0, 0.016623], [12.647055, 1.527, -0.043226], [13.302578, -0.0, 4.790335], [5.679053, 1.527, 4.850183], [14.871075, -0.0, 1.851063], [7.347539, 1.527, 1.956751], [3.455033, -0.0, 2.955895], [10.978569, 1.527, 2.850206]]}}], "superlattice": {"thicknesses_A": {"β-Al₀.₅In₀.₂₅Ga₁.₂₅O₃": 14.1, "β-Al₀.₅In₀.₅GaO₃": 14.4}, "atoms_held": [1, 4, 7, 10, 13, 16, 19, 22, 25, 28, 31, 34, 37, 40, 43, 46, 49, 52, 55, 58, 61, 64, 67, 70, 73, 76, 79, 82, 85, 88, 91, 94, 97, 100, 103, 106, 109, 112, 115, 118], "structure_before_relaxing_A": {"symbols": ["O", "O", "O", "O", "O", "O", "O", "O", "O", "O", "O", "O", "O", "O", "O", "O", "O", "O", "O", "O", "O", "O", "O", "O", "O", "O", "O", "O", "O", "O", "O", "O", "O", "O", "O", "O", "In", "In", "In", "Al", "Al", "Al", "Ga", "Ga", "Ga", "Al", "Al", "Al", "Ga", "Ga", "Ga", "Ga", "Ga", "Ga", "Ga", "Ga", "Ga", "Ga", "Ga", "Ga", "O", "O", "O", "O", "O", "O", "O", "O", "O", "O", "O", "O", "O", "O", "O", "O", "O", "O", "O", "O", "O", "O", "O", "O", "O", "O", "O", "O", "O", "O", "O", "O", "O", "O", "O", "O", "In", "In", "In", "Al", "Al", "Al", "In", "In", "In", "Al", "Al", "Al", "Ga", "Ga", "Ga", "Ga", "Ga", "Ga", "Ga", "Ga", "Ga", "Ga", "Ga", "Ga"], "cell": [[14.857613, 0.0, 0.0], [0.0, 3.054, 0.0], [5.967496, 0.0, 28.494054]], "positions": [[3.131126, 0.0, 1.047343], [6.604334, 0.0, 5.738403], [10.077542, 0.0, 10.429463], [10.874902, 1.527, 0.965869], [14.34811, 1.527, 5.656929], [2.963705, 1.527, 10.347989], [13.163587, 0.0, 0.965325], [1.779182, 0.0, 5.656385], [5.25239, 0.0, 10.347445], [5.800075, 1.527, 1.178207], [9.273283, 1.527, 5.869267], [12.746491, 1.527, 10.560327], [8.384653, 0.0, 1.258287], [11.857861, 0.0, 5.949347], [15.331069, 0.0, 10.640407], [0.810859, 1.527, 1.222326], [4.284067, 1.527, 5.913386], [7.757275, 1.527, 10.604446], [10.211701, 0.0, 3.380832], [13.684909, 0.0, 8.071892], [17.158117, 0.0, 12.762952], [2.540069, 1.527, 3.489309], [6.013277, 1.527, 8.180369], [9.486485, 1.527, 12.871429], [5.026058, 0.0, 3.766872], [8.499266, 0.0, 8.457932], [11.972474, 0.0, 13.148992], [12.68661, 1.527, 3.665057], [16.159818, 1.527, 8.356117], [4.775413, 1.527, 13.047177], [15.06786, 0.0, 3.666198], [3.683455, 0.0, 8.357258], [7.156663, 0.0, 13.048318], [7.377194, 1.527, 3.649636], [10.850402, 1.527, 8.340696], [14.32361, 1.527, 13.031756], [11.015519, 0.0, 28.487888], [8.521231, 0.0, 4.684894], [11.994439, 0.0, 9.375954], [18.493032, 1.527, 28.478962], [1.141131, 1.527, 4.675968], [4.614339, 1.527, 9.367028], [13.348763, 0.0, 4.671065], [1.964358, 0.0, 9.362125], [5.437566, 0.0, 14.053185], [5.682063, 1.527, 4.692045], [9.155271, 1.527, 9.383105], [12.628479, 1.527, 14.074165], [14.818054, 0.0, 1.795612], [3.433649, 0.0, 6.486672], [6.906857, 0.0, 11.177732], [7.495318, 1.527, 1.793555], [10.968526, 1.527, 6.484615], [14.441734, 1.527, 11.175675], [3.390771, 0.0, 2.908948], [6.863979, 0.0, 7.600008], [10.337187, 0.0, 12.291068], [11.067375, 1.527, 2.815367], [14.540583, 1.527, 7.506427], [3.156178, 1.527, 12.197487], [13.554409, 0.0, 15.164086], [17.022904, 0.0, 19.971044], [5.633786, 0.0, 24.778002], [6.534553, 1.527, 15.081988], [10.003048, 1.527, 19.888946], [13.471543, 1.527, 24.695904], [8.827238, 0.0, 14.992671], [12.295733, 0.0, 19.799629], [15.764228, 0.0, 24.606587], [16.111582, 1.527, 15.327308], [4.722464, 1.527, 20.134266], [8.190959, 1.527, 24.941224], [3.763587, 0.0, 15.44388], [7.232082, 0.0, 20.250838], [10.700577, 0.0, 25.057796], [11.262964, 1.527, 15.334798], [14.731459, 1.527, 20.141756], [18.199954, 1.527, 24.948714], [5.686543, 0.0, 17.509438], [9.155038, 0.0, 22.316396], [12.623533, 0.0, 27.123354], [13.044779, 1.527, 17.618519], [16.513274, 1.527, 22.425477], [19.981769, 1.527, 27.232435], [15.480505, 0.0, 17.960647], [18.949, 0.0, 22.767605], [7.559882, 0.0, 27.574563], [8.196161, 1.527, 17.62601], [11.664656, 1.527, 22.432968], [15.133151, 1.527, 27.239926], [10.753334, 0.0, 17.789231], [14.221829, 0.0, 22.596189], [17.690324, 0.0, 27.403147], [17.77319, 1.527, 17.87133], [6.384072, 1.527, 22.678288], [9.852567, 1.527, 27.485246], [15.443154, 0.0, 14.089803], [4.054036, 0.0, 18.896761], [7.522531, 0.0, 23.703719], [8.209066, 1.527, 14.029954], [11.677561, 1.527, 18.836912], [15.146056, 1.527, 23.64387], [8.864589, 0.0, 18.863515], [12.333084, 0.0, 23.670473], [15.801579, 0.0, 28.477431], [16.098677, 1.527, 18.923363], [19.567172, 1.527, 23.730321], [2.210558, 1.527, 0.043225], [10.433086, 0.0, 15.924243], [13.901581, 0.0, 20.731201], [17.370076, 0.0, 25.538159], [17.767163, 1.527, 16.029931], [6.378045, 1.527, 20.836889], [9.84654, 1.527, 25.643847], [13.874657, 0.0, 17.029075], [17.343152, 0.0, 21.836033], [5.954034, 0.0, 26.642991], [6.54058, 1.527, 16.923386], [10.009075, 1.527, 21.730344], [13.47757, 1.527, 26.537302]]}, "structure_after_relaxing_A": {"symbols": ["O", "O", "O", "O", "O", "O", "O", "O", "O", "O", "O", "O", "O", "O", "O", "O", "O", "O", "O", "O", "O", "O", "O", "O", "O", "O", "O", "O", "O", "O", "O", "O", "O", "O", "O", "O", "In", "In", "In", "Al", "Al", "Al", "Ga", "Ga", "Ga", "Al", "Al", "Al", "Ga", "Ga", "Ga", "Ga", "Ga", "Ga", "Ga", "Ga", "Ga", "Ga", "Ga", "Ga", "O", "O", "O", "O", "O", "O", "O", "O", "O", "O", "O", "O", "O", "O", "O", "O", "O", "O", "O", "O", "O", "O", "O", "O", "O", "O", "O", "O", "O", "O", "O", "O", "O", "O", "O", "O", "In", "In", "In", "Al", "Al", "Al", "In", "In", "In", "Al", "Al", "Al", "Ga", "Ga", "Ga", "Ga", "Ga", "Ga", "Ga", "Ga", "Ga", "Ga", "Ga", "Ga"], "cell": [[14.857613, 0.0, 0.0], [0.0, 3.054, 0.0], [5.967496, 0.0, 28.494054]], "positions": [[3.112018, 0.0, 1.045719], [6.604334, 0.0, 5.738403], [10.084479, 0.0, 10.438445], [11.007973, 1.527, 0.989775], [14.34811, 1.527, 5.656929], [2.965952, 1.527, 10.35503], [13.240202, 0.0, 0.904453], [1.779182, 0.0, 5.656385], [5.261494, 0.0, 10.353777], [5.682257, 1.527, 1.185008], [9.273283, 1.527, 5.869267], [12.760215, 1.527, 10.56902], [8.203516, 0.0, 1.309402], [11.857861, 0.0, 5.949347], [15.334405, 0.0, 10.647065], [0.831553, 1.527, 1.230363], [4.284067, 1.527, 5.913386], [7.757978, 1.527, 10.609345], [10.191291, 0.0, 3.340088], [13.684909, 0.0, 8.071892], [17.148605, 0.0, 12.77984], [2.5456, 1.527, 3.493228], [6.013277, 1.527, 8.180369], [9.489713, 1.527, 12.876498], [5.031658, 0.0, 3.7649], [8.499266, 0.0, 8.457932], [11.98786, 0.0, 13.178732], [12.698012, 1.527, 3.679987], [16.159818, 1.527, 8.356117], [4.756989, 1.527, 13.067495], [15.071219, 0.0, 3.66853], [3.683455, 0.0, 8.357258], [7.150181, 0.0, 13.073849], [7.350576, 1.527, 3.693318], [10.850402, 1.527, 8.340696], [14.344077, 1.527, 13.061621], [10.973933, 0.0, 28.457563], [8.521231, 0.0, 4.684894], [11.997447, 0.0, 9.391725], [18.600705, 1.527, 28.41225], [1.141131, 1.527, 4.675968], [4.621469, 1.527, 9.380578], [13.361753, 0.0, 4.686988], [1.964358, 0.0, 9.362125], [5.421193, 0.0, 14.067851], [5.677397, 1.527, 4.713075], [9.155271, 1.527, 9.383105], [12.64342, 1.527, 14.11382], [14.846983, 0.0, 1.795893], [3.433649, 0.0, 6.486672], [6.916046, 0.0, 11.201007], [7.34296, 1.527, 1.858505], [10.968526, 1.527, 6.484615], [14.451878, 1.527, 11.204566], [3.395234, 0.0, 2.902667], [6.863979, 0.0, 7.600008], [10.349677, 0.0, 12.313569], [11.091993, 1.527, 2.837084], [14.540583, 1.527, 7.506427], [3.142676, 1.527, 12.209352], [13.576513, 0.0, 15.164802], [17.022904, 0.0, 19.971044], [5.627005, 0.0, 24.767422], [6.415323, 1.527, 15.058318], [10.003048, 1.527, 19.888946], [13.472723, 1.527, 24.689129], [8.761553, 0.0, 15.04478], [12.295733, 0.0, 19.799629], [15.755824, 0.0, 24.600987], [16.224758, 1.527, 15.317098], [4.722464, 1.527, 20.134266], [8.173746, 1.527, 24.932265], [3.938749, 0.0, 15.386901], [7.232082, 0.0, 20.250838], [10.693127, 0.0, 25.043838], [11.248762, 1.527, 15.329093], [14.731459, 1.527, 20.141756], [18.199072, 1.527, 24.943554], [5.705549, 0.0, 17.545135], [9.155038, 0.0, 22.316396], [12.629506, 0.0, 27.098961], [13.040685, 1.527, 17.61509], [16.513274, 1.527, 22.425477], [19.981957, 1.527, 27.222986], [15.476355, 0.0, 17.964281], [18.949, 0.0, 22.767605], [7.546058, 0.0, 27.545465], [8.182167, 1.527, 17.610138], [11.664656, 1.527, 22.432968], [15.148918, 1.527, 27.233423], [10.74997, 0.0, 17.787345], [14.221829, 0.0, 22.596189], [17.697746, 0.0, 27.377837], [17.802035, 1.527, 17.826351], [6.384072, 1.527, 22.678288], [9.831692, 1.527, 27.451113], [15.483902, 0.0, 14.113985], [4.054036, 0.0, 18.896761], [7.519034, 0.0, 23.687216], [8.108416, 1.527, 14.097373], [11.677561, 1.527, 18.836912], [15.139152, 1.527, 23.631516], [8.853197, 0.0, 18.84842], [12.333084, 0.0, 23.670473], [15.825472, 0.0, 28.471018], [16.102592, 1.527, 18.905073], [19.567172, 1.527, 23.730321], [2.196945, 1.527, 0.002972], [10.410681, 0.0, 15.923286], [13.901581, 0.0, 20.731201], [17.361985, 0.0, 25.515966], [17.913863, 1.527, 15.962807], [6.378045, 1.527, 20.836889], [9.834696, 1.527, 25.611436], [13.872906, 0.0, 17.034927], [17.343152, 0.0, 21.836033], [5.944223, 0.0, 26.618861], [6.515268, 1.527, 16.904069], [10.009075, 1.527, 21.730344], [13.494581, 1.527, 26.528032]]}}, "run_times": ["r²SCAN relaxation of a strained layer in the DFT code (20 atoms): 45 s on 16 vCPUs (AMD EPYC).", "r²SCAN bands and permittivity of a strained layer in the DFT code (20 atoms): 155 s on 16 vCPUs (AMD EPYC).", "r²SCAN, HSE06, dielectric-dependent hybrid and spin–orbit levels of a strained layer in the DFT code (20 atoms): 79 s on 16 vCPUs (AMD EPYC).", "r²SCAN relaxation of a strained layer in the DFT code (20 atoms): 76 s on 16 vCPUs (Intel Xeon).", "r²SCAN bands and permittivity of a strained layer in the DFT code (20 atoms): 56 s on 16 vCPUs (AMD EPYC).", "r²SCAN, HSE06, dielectric-dependent hybrid and spin–orbit levels of a strained layer in the DFT code (20 atoms): 94 s on 16 vCPUs (AMD EPYC).", "r²SCAN relaxation of the superlattice (120 atoms): 71 s on 16 vCPUs (AMD EPYC)."]}